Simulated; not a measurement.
{"formula": "Ti4GeSi3", "space_group": "P2_1/m", "property": "dilute substitutional solute", "of": {"solute": "Ta"}, "method": {"name": "r²SCAN supercell, relaxed in a fixed cell and corrected for its strain", "program": "dft", "known_error": "In pure non-magnetic metals, plain r²SCAN missed 22 measured heats of solution by 0.13 eV on average and up to 0.5, 32 changes of volume by 0.6 Å³ and up to 3.8, with transition metals' the worst, and 18 bindings with a vacancy by 0.07 eV and up to 0.2, and all three heats at saturation were 0.3 to 0.7 eV too high; no compound was checked."}, "notes": ["One atom of Ta took the place of one of Ti or Si or Ge in a supercell of 96 atoms that repeats every 10.0 Å, and the atoms were relaxed in the fixed cell. Each of eight unlike sites was calculated.", "No site between the atoms was calculated. Each relaxation kept its starting symmetry, so a lower form with less would have been missed. Zero-point motion and the entropy of vibrations are left out.", "An element's sites are numbered in the order in which the structure lists them."], "structure": {"cell": {"a": 5.018, "b": 3.649, "c": 13.133, "beta": 90.07}, "sites": [["Ti", "2e", 0.1252, 0.25, 0.0842], ["Ti", "2e", 0.1288, 0.25, 0.5871], ["Ti", "2e", 0.3662, 0.25, 0.8399], ["Ti", "2e", 0.3715, 0.25, 0.3413], ["Ge", "2e", 0.847, 0.25, 0.7737], ["Si", "2e", 0.6423, 0.25, 0.0223], ["Si", "2e", 0.6446, 0.25, 0.5214], ["Si", "2e", 0.8465, 0.25, 0.2735]], "relaxed_in": "r²SCAN", "starting_structure": "an ordered model of a disordered alloy, made by putting other elements into a structure from the Materials Project or the Crystallography Open Database and relaxing it with the learned potential PET-OMat"}, "values": {"replaces": "Ti", "site": ["Ti", "2e", 0.1288, 0.25, 0.5871], "heat_of_solution_from_its_element_eV": -0.82, "chemical_potential_of_the_replaced_atom_for_that_heat_from_its_element_eV": -1.33, "heat_of_solution_at_saturation_eV": 0.11, "change_of_volume_Å3_per_solute_atom": 0.3}, "ground_state": {"method": "r²SCAN", "program": "dft", "energy_above_hull_meV_per_atom": 14, "magnetic_order": "none"}, "notes_on_the_results": {"notes": ["Its heat of solution on Ti2 is −0.82 eV, counted from bcc Ta (space group Im-3m), so dissolving it gives off heat. That is for the growth of the host that favours the solute most, with a chemical potential, counted from the element at 0 K, of −1.33 eV for Ti, in equilibrium with elemental Ge and solid TiSi from the Materials Project. It would be −0.74 eV on Ti1, −0.71 eV on Ti3, −0.70 eV on Ti4, 3.00 eV on Si3, 3.10 eV on Si2, 3.13 eV on Ge and 3.16 eV on Si1, in the growth that favours each. At saturation the heat on Ti2 is 0.11 eV, with chemical potentials, counted from the elements at 0 K, of −0.93 eV for Ta and −1.33 eV for Ti, in equilibrium with elemental Ge, solid TiSi from the Materials Project and solid Ti₄TaGe₄ (structure by analogy). That heat depends on how stable solid Ti₄TaGe₄ really is, for which only a predicted structure was used. The higher that is, the less dissolves.", "Relaxing moves the nearest atoms: 6 Si by 0.02 Å outwards on average; 1 Ge by 0.02 Å outwards. By the cell's stress and the host's bulk modulus, each atom of Ta would swell the crystal by 0.3 Å³, or 2% of a mean atom's volume. The Ta has next to no moment."]}, "run_times": {"this_property": ["Choice of a supercell: 2 s on 16 vCPUs (AMD EPYC).", "r²SCAN single point, 19 runs: from 19 s (16 atoms, 576 k-points) to 7.0 min (96 atoms, 96 k-points) on 16 vCPUs (AMD EPYC), summing to 69 min.", "r²SCAN relaxation in a fixed cell, 16 runs (96 atoms, 12 k-points): from 67 s (3 steps) to 2.9 min (7 steps) on 16 vCPUs (AMD EPYC), summing to 27 min.", "Together these used 26 vCPU-hours.", "Its runs, timed or not, include those on the perfect crystal, but not any shared ones behind its elements' energies and its competing phases."]}}